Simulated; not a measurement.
{"formula": "LuOBr", "space_group": "P4/nmm", "property": "refractive index and optical absorption", "method": {"name": "r²SCAN+rVV10 by independent particles, moved to HSE06's gap, without excitons, local fields, phonons or spin–orbit coupling", "program": "dft", "known_error": "In our tests on 54 crystals with direct gaps over 1.2 eV, it missed the refractive index measured below the gap by 3% on average, while Abbe numbers were about a quarter too high, and absorption near the edge was often only half the measured."}, "notes": ["Local fields would lower the index and the absorption most for light polarised perpendicular to its layers. In our tests on four layered semiconductors, that index less the one within the layers was 0.2 to 0.6 too high, so a large birefringence may be half the real one, and a small one many times too small or of the wrong sign.", "r²SCAN puts lutetium's filled 4f level too high, so it may form the valence top here or mix into it, where a real crystal's doesn't.", "The remaining notes are on the crystal's structure and ground state.", "A real form can lie above another if it is made at high pressure or temperature. DFT can also misrank two forms, as r²SCAN puts rutile above anatase, and hcp Co above bcc.", "The gap in r²SCAN+rVV10 is typically 20 to 30% too narrow, by our tests."], "caution": "Some of these results are doubtful; see the notes after them.", "structure": {"origin_choice": 2, "cell": {"a": 3.743, "c": 8.298}, "sites": [["Lu", "2c", 0.25, 0.25, 0.1334], ["O", "2a", 0.75, 0.25, 0], ["Br", "2c", 0.25, 0.25, 0.67]], "relaxed_in": "r²SCAN+rVV10", "starting_structure": "a measured one from the Crystallography Open Database"}, "values": {"refractive_index_at_long_wavelengths": 2.01, "electronic_permittivity": 4.05, "refractive_index_at_589_nm": 2.05, "refractive_index_at_589_nm_by_polarisation": {"across c": 2.09, "along c": 1.98}, "birefringence_at_long_wavelengths": 0.103, "birefringence_at_589_nm": 0.111, "abbe_number": 39, "onset_of_direct_absorption_at_1_per_μm_eV": 5.85, "onset_above_band_gap_eV": 0.35, "onset_of_direct_absorption_at_10_per_μm_eV": 6.32, "direct_absorption_at_589_nm_per_μm": 0, "efficiency_of_an_ideal_solar_cell_0.5_μm_thick_by_direct_absorption_percent": 0.0}, "ground_state": {"method": "r²SCAN+rVV10", "program": "dft", "energy_above_hull_meV_per_atom": 13, "magnetic_order": "none"}, "notes_on_the_results": {"notes": ["Every transition is moved up by 0.78 eV, which makes the least direct gap 5.50 eV, as in HSE06. That is also its band gap.", "The transition across r²SCAN+rVV10's least direct gap, at Γ, is forbidden or nearly so: its Kane energy 2|p|²/m is under 0.01 eV. The first transition at that point whose mean Kane energy is 1 eV or more lies 0.26 eV higher.", "Direct absorption that is under 1 per μm, but can still matter in a thick piece, begins at the least direct gap of 5.50 eV.", "The polarisations' onsets lie close together: their spread, from where one reaches 1 per μm to where all do, is 0.08 eV.", "Up to 13 eV, the mean ε₂, smoothed, has peaks of 6.8 at 7.5 eV and 8.9 at 8.9 eV.", "Spin–orbit coupling, which is left out, narrows the least direct gap by 0.13 eV, and may move the onsets by as much.", "The onsets share the error of HSE06's gap. In our tests on crystals other than halides to which it gave 4 to 6 eV, HSE06 missed 14 measured band gaps by 0.4 eV on average, nearly always too narrow, and 28 edges of absorption by as much, either way.", "The remaining notes are on the crystal's structure and ground state.", "The crystal lies 13 meV per atom above another structure of this formula, one from Alexandria in space group R-3m."]}, "run_times": {"this_property": ["HSE06 single point with band energies (6 atoms, 75 k-points, bands at 4 k-points): 14 s on 16 vCPUs (AMD EPYC).", "r²SCAN+rVV10 single point with independent-particle optics, 2 runs (6 atoms, 144 k-points): 11 s (1 k-point for the optics, 25 empty bands) and 50 s (34 empty bands) on 4 vCPUs (AMD EPYC).", "Together these used 7.8 vCPU-minutes."]}}